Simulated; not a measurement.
{"formula": "Sr2CaAu", "space_group": "Cmcm", "property": "Mössbauer parameters", "of": {"nucleus": "197Au"}, "method": {"name": "r²SCAN", "program": "dft", "known_error": "Those of linear gold(I) were 11 to 38% too small, and those of square-planar gold(III) up to 1.9 mm/s off, most of all where the measured one is near zero."}, "notes": ["Spin–orbit coupling is left out, which can move the gradients at and beside Au. In our tests it moved some heavy elements' by next to nothing, and Bi's in Bi₂Se₃ by over half.", "Where the asymmetry is near 1, the signs and Vzz's axis say little.", "The line was fitted to shifts from −1.47 to +2.45 mm/s, so one outside that range may be further off."], "structure": {"cell": {"a": 4.222, "b": 14.047, "c": 10.41}, "sites": [["Sr", "8f", 0, 0.1425, 0.0683], ["Ca", "4c", 0, 0.4122, 0.25], ["Au", "4c", 0, 0.76, 0.25]], "relaxed_in": "r²SCAN", "starting_structure": "a calculated one from the Alexandria database"}, "values": {"sites": {"Au": {"isomer_shift_mm_per_s": null, "quadrupole_splitting_mm_per_s": 1.42, "Vzz_1e21_V_per_m2": 11.6, "asymmetry": 0.99}}}, "ground_state": {"method": "r²SCAN", "program": "dft", "energy_above_hull_meV_per_atom": null, "magnetic_order": null}, "notes_on_the_results": {"notes": ["The parameters are for atoms at rest. Velocities are for the γ ray of 77.3 keV. The splitting has the sign of eQVzz, for the ground level's tabulated quadrupole moment Q of +547 mb (Stone, IAEA, INDC(NDS)-0833, 2021).", "At Au the isomer shift comes out as +7.02 mm/s.", "At Au the asymmetry is so near 1 that the quadrupole splitting and Vzz have no sign.", "By Löwdin's projections in the DFT code, Au's d orbitals hold 9.68 electrons, and dxy + dx²−y² − (dxz + dyz)/2 − dz² is 0.00, with z along the axis of Vzz. These counts move charge from anions to cations, so they compare only between sites with like neighbours, and to about 0.03 electron. A positive imbalance makes Vzz more positive, but uneven p orbitals, which aren't counted, often outweigh it.", "The isomer shift is against a source in Pt, from the density at the nucleus by a straight line that is fitted to the measured shifts of 12 sites. It misses those by nearly a fifth of their range, so the shift isn't given as a value.", "The remaining notes are on the crystal's structure and ground state.", "We don't give the energy above the hull, which is in doubt."]}, "run_times": {"this_property": ["r²SCAN single point with electric field gradients (8 atoms, 1,280 k-points): 1.8 min on 4 vCPUs (Intel Xeon).", "r²SCAN single point with electric field gradients on a coarser k-mesh as a check (8 atoms, 600 k-points): 74 s on 4 vCPUs (Intel Xeon).", "r²SCAN single point (8 atoms, 288 k-points): 32 s on 4 vCPUs (AMD EPYC).", "Together these used 14 vCPU-minutes."]}}